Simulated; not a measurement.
{"formula": "La6Ga2C", "space_group": "P2_1/c", "property": "orbital make-up of the electronic states", "method": {"name": "r²SCAN, with Löwdin's projections of the states", "program": "our DFT code", "known_error": "In our tests on 61 crystals, our DFT code and VASP agreed within 0.05 eV on a centre and 1 point on a share nine times in ten, but another choice of orbitals often changes a share by 10 to 60% of itself, and typically moves a centre by 0.1 eV, or by 0.3 for an early metal's d and 0.7 for a metal's p."}, "notes": ["Our DFT code projects the states on free atoms' orbitals, made orthogonal by Löwdin's method, and our own script averages over energy, so counts and shares are approximate.", "A shell's centre is the mean energy of the middle 80% of its filled states, over all its element's atoms, and its marks are the means around their 10% and 90% points. Its count includes its share of the bonds, so a formally empty shell has one too.", "Energies are from the Fermi level, and states are counted down to −12 eV, or −17 for La 5d, Ga 4s, Ga 4p and C 2p. A shell may have gaps between its marks, so its centre is a mean and needn't be a level. Weight in a distant band can pull a mark far out, and the centre too.", "Densities of states are of both spins, and are converged to about 5%, except beside narrow peaks and in dips. Those at the Fermi level are averaged over about 0.1 eV, so beside a steep edge they take in its tail.", "The rest of the states lies in shells that aren't named, such as most elements' outer s, or in no orbital, as between the atoms. Most metals' empty p shells aren't projected on, so their neighbours' counts and shares take in part of that weight.", "The d shell of La is wide enough to take in part of the neighbours' states, so its weight in the filled states and at the Fermi level can be too high.", "The f shell of La is empty in the free atom, so its count is mixed in from other states, and its weight in the filled states and at the Fermi level depends much on the projection."], "caution": "The crystal's structure or ground state is in some doubt; see the notes after the results.", "structure": {"cell": {"a": 7.053, "b": 9.336, "c": 9.673, "beta": 122.58}, "sites": [["La", "4e", 0.179, 0.0432, 0.313], ["La", "4e", 0.1727, 0.7457, 0.0607], ["La", "4e", 0.3613, 0.1161, 0.0373], ["Ga", "4e", 0.3014, 0.1073, 0.6897], ["C", "2a", 0, 0, 0]], "relaxed_in": "r²SCAN", "starting_structure": "a calculated one from the Alexandria database"}, "values": {"filled_shells": {"La 5d": {"electrons_per_atom": 2.1, "centre_eV": -1.39, "lower_mark_eV": null, "upper_mark_eV": -0.2}, "La 4f": {"electrons_per_atom": 0.1, "centre_eV": -1.11, "lower_mark_eV": -3.7, "upper_mark_eV": -0.2}, "Ga 4s": {"electrons_per_atom": 1.2, "centre_eV": -5.71, "lower_mark_eV": -6.0, "upper_mark_eV": -4.9}, "Ga 4p": {"electrons_per_atom": 2.2, "centre_eV": -1.16, "lower_mark_eV": -2.2, "upper_mark_eV": -0.4}, "C 2p": {"electrons_per_atom": 3.0, "centre_eV": -2.01, "lower_mark_eV": -2.5, "upper_mark_eV": -0.9}}, "states_at_the_fermi_level_per_eV_per_atom": 0.86, "mean_states_per_eV_per_atom_in_ranges_from_the_fermi_level": {"−1.5 to 0 eV": 1.02, "−0.3 to 0 eV": 0.85, "0 to 0.3 eV": 0.9, "0 to 1.5 eV": 1.04}, "shares_at_the_fermi_level_percent": {"La 5d": 69, "Ga 4p": 11, "La 4f": 7, "C 2p": 3, "the rest": 9}, "states_at_the_fermi_level_per_eV_per_atom_of_its_element": {"La 5d": 0.9, "La 4f": 0.095, "Ga 4s": 0.015, "Ga 4p": 0.42, "C 2p": 0.2}}, "ground_state": {"method": "r²SCAN", "program": "our DFT code", "energy_above_hull_meV_per_atom": 16, "magnetic_order": "none", "kind_of_order_is_decided_in_this_method": false}, "notes_on_the_results": {"notes": ["Part of La 5d lies far down, among the s bands, which pull its lower mark down to −4.9 eV, so that isn't given as a value.", "Within 1.5 eV of the Fermi level the density of states, per eV and atom and averaged over about 0.1 eV, is highest (1.63) at the upper end of that range. Within 1.5 eV of the Fermi level it is lowest (0.70) at +0.30 eV.", "The remaining notes are on the crystal's structure and ground state.", "The crystal's relaxation moved far from the starting structure.", "A rougher run with a net moment of 2 μB held in the primitive cell lay 10.5 meV per atom lower, so a state with moments probably lies lower."]}, "run_times": {"this_property": ["Our DFT code, r²SCAN single point with density of states (18 atoms, 100 k-points, 560-point k-mesh for the density of states): 87 s on 16 vCPUs (AMD EPYC)."]}}